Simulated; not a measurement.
{"formula": "NbWB", "space_group": "Cmcm", "property": "optical response and colour of a metal", "method": {"name": "r²SCAN", "program": "dft", "known_error": "In our tests on 21 metals, its reflectance near 633 nm missed the measured one by 4 percentage points in the median, but by 19 to 28 in copper, TiN and AuAl₂, and in an earlier test by 38 in VN."}, "notes": ["The spectrum is that of independent particles, without local fields or spin–orbit coupling. The free electrons' damping isn't calculated, but taken as 0.1 eV. The transitions between bands are smeared by 0.1 eV, and their lifetimes, which would smooth peaks and dips, are left out.", "A reflectance is a flat surface's at normal incidence, and the colour is that of its mirror reflection in daylight. They and ε are means over polarisations. The film is free-standing and has that mean ε, and the sunlight is AM1.5G. The sphere is far smaller than the wavelength, and a value for a range is a mean over photon energy.", "The lowest plasmon is taken as the first energy at which ε₁ rises through zero with an ε₂ under 2, or under 5 if that zero is sharp. The strongest peak of energy loss can lie far higher. Over 8 eV ε₁ often grazes zero, so the plasmon can be many eV wide, and another zero could have counted. Its energy hasn't been tested against measurement."], "structure": {"cell": {"a": 3.261, "b": 14.948, "c": 3.178}, "sites": [["Nb", "4c", 0, 0.086, 0.25], ["W", "4c", 0, 0.2995, 0.25], ["B", "4c", 0, 0.4656, 0.25]], "relaxed_in": "r²SCAN", "starting_structure": "a calculated one from the Alexandria database"}, "values": {"unscreened_plasma_energy_of_free_electrons_eV": 4.55, "least_unscreened_plasma_energy_over_polarisations_eV": 4.4, "polarisation_of_plasmon_and_onset": "none, as they are those of the mean ε", "lowest_plasmon_eV": 23.09, "interband_onset_eV": null, "reflectance_percent": {"450 nm": 49, "550 nm": 54, "633 nm": 54, "650 nm": 55}, "permittivity_at_633_nm": {"ε1": 5.5, "ε2": 25}, "interband_ε2": {"0.5 eV": 53, "0.75 eV": 44, "1 eV": 36, "1.25 eV": 30, "1.5 eV": 27, "2 eV": 25, "3 eV": 19, "5 eV": 18}, "colour_CIELAB": {"L*": 78, "a*": -1, "b*": 5, "C*": 5}, "sunlight_absorbed_by_an_opaque_piece_percent": 43, "daylight_through_a_10_nm_film_percent": 19, "width_of_hyperbolic_range_eV": 0.0, "absorption_of_a_small_sphere_in_water_um2_per_um3": {"400 to 700 nm": 11, "700 to 1350 nm": 4.5}, "mean_interband_ε2_from_800_to_2500_nm": 37}, "ground_state": {"method": "r²SCAN", "program": "dft", "energy_above_hull_meV_per_atom": 18, "magnetic_order": "none"}, "notes_on_the_results": {"notes": ["The DFT code found the electrons' ground state again for the spectrum, with its own PAW datasets, at the structure that an earlier build had relaxed. Since the spectrum nears the absorption edge of a shell in those datasets' cores, the DFT code then generated new datasets on the fly, with more valence electrons, and repeated the SCF. The spectrum is from those. The spectrum's ε₁ includes, at each photon energy, the part from the empty bands above those that are summed, and from the atoms' cores where their datasets allow that.", "The free electrons' plasma energy is 4.55 eV (4.4 along a, 4.7 along b and 4.5 along c). The mean ε₁ first rises through zero at 1.13 eV, but with an ε₂ of 35 that is too damped to count as a plasmon. The lowest zero that is sharp, or has little loss, is the plasmon at 23.09 eV.", "The mean ε₂ of the transitions between bands is already over 1 at 0.3 eV, the lowest energy that is looked at, so no onset is given. A clear window, in which it stays under 1 just above the plasmon, is looked for only where the plasmon lies under 5 eV.", "At 633 nm, depending on the polarisation, it reflects 54% along a, 56% along b and 53% along c, a contrast of 3 points.", "The absorption of a small sphere of it in water has no strong, clear peak between 0.5 and 5 eV, but rises to 29 μm² per μm³ by 5 eV. The sphere's plasmon needs ε₁ near −3.5 and a small ε₂.", "From 4.79 eV to 5.31 eV, ε₁ is negative for one polarisation and positive for another, and that is the widest of several such stretches. But to count as hyperbolic it has to be larger in size than ε₂ in both, and no such range is 0.05 eV wide. Within that stretch it comes nearest at 4.97 eV, where ε is −2.5 + 21i along a, 1.9 + 16i along b and −1.3 + 17i along c."]}, "run_times": {"this_property": ["r²SCAN single point with independent-particle optics (6 atoms, 800 k-points, 48 empty bands, k·p interpolation between the k-points): 2.5 min on 16 vCPUs (Intel Xeon)."]}}